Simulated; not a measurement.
{"formula": "ScZn", "space_group": "Pnma", "property": "relaxed structure and formation energy", "method": {"name": "r²SCAN", "program": "dft", "known_error": "On alloys and other crystals with few anions or none in our tests, it missed measured formation enthalpies by 0.05 eV per atom and volumes by 1.5% on average. Its competing phases and elements may have used any of our builds. Put on one zero, their energies agreed within 0.13 meV per atom in nine of ten, but about one magnetic run in fifty ended in another state."}, "notes": ["A learned potential took the relaxation's first steps, and DFT finished it. No distortion of lower symmetry was looked for, except any that an order of spins or orbitals brings, so the crystal may be unstable against one.", "The hull is built from a list of measured and predicted phases of these elements, in the same method. Most of those were relaxed by a learned potential and then loosely by DFT, which in a few left the potential's cell as it was.", "In our tests the cohesive energies of 22 transition metals missed by 0.4 eV per atom on average, and a compound carries its elements' errors in proportion.", "The states at the Fermi level are averaged over about 0.1 eV.", "A label such as Sc1 counts that element's sites, in the structure's order.", "The formation energy is relative to hcp Sc (ferromagnetic in r²SCAN, unlike the real metal; the moments lower that metal by about 40 meV per Sc atom) and hcp Zn."], "caution": "Some of these results are doubtful; see the notes after them.", "structure": {"cell": {"a": 10.967, "b": 4.659, "c": 5.752}, "sites": [["Sc", "4c", 0.0484, 0.25, 0.1786], ["Sc", "4c", 0.3249, 0.25, 0.9498], ["Zn", "4c", 0.098, 0.25, 0.6887], ["Zn", "4c", 0.3095, 0.25, 0.4414]], "relaxed_in": "r²SCAN", "before_relaxation": {"source": "a calculated one from the Alexandria database", "space_group": "Pnma", "cell": {"a": 11.022, "b": 4.707, "c": 5.784}, "sites": [["Sc", "4c", 0.049, 0.25, 0.1788], ["Sc", "4c", 0.3251, 0.25, 0.9518], ["Zn", "4c", 0.0957, 0.25, 0.6884], ["Zn", "4c", 0.3097, 0.25, 0.4436]]}}, "values": {"formation_energy_eV_per_atom": -0.362, "energy_above_hull_meV_per_atom": 45, "cohesive_energy_eV_per_atom": 3.11, "band_gap_eV": 0.0, "states_at_fermi_level_per_eV_per_atom": 0.78, "unenhanced_sommerfeld_coefficient_mJ_per_K2_per_mol_of_atoms": 1.85, "density_g_per_cm3": 4.99, "volume_Å3_per_atom": 18.37, "magnetic_order": "ferromagnetic", "kind_of_order_is_decided_in_this_method": false, "net_moment_μB_per_formula_unit": 0.12, "dimensions_of_bonding": 3, "is_polar": false, "nearest_neighbours_Å": {"Sc–Zn": 2.71, "Zn–Zn": 2.72}, "neighbours": {"Sc1": "8 Zn at 2.71 to 3.24 Å and 6 Sc at 3.13 to 3.31 Å", "Sc2": "8 Zn at 2.76 to 3.10 Å and 4 Sc (2 at 3.13, 1 at 3.25 and 1 at 3.31 Å) [distorted anticuboctahedron]", "Zn1": "3 Zn (1 at 2.72 and 2 at 2.93 Å) and 8 Sc at 2.83 to 3.10 Å", "Zn2": "8 Sc at 2.71 to 3.24 Å and 3 Zn (1 at 2.72 and 2 at 2.93 Å)"}, "lowest_mixture_of_other_formulas": [{"formula": "ScZn2", "space_group": "P6/mmm", "share_of_atoms": 0.5, "formation_energy_eV_per_atom": -0.407, "structure_is_by_analogy": true}, {"formula": "Sc2Zn", "space_group": "Pnma", "share_of_atoms": 0.5, "formation_energy_eV_per_atom": -0.295, "structure_is_from": "OQMD"}], "energy_above_that_mixture_meV_per_atom": -11}, "measured": ["Measured on ScZn (Pm-3m): formation enthalpy -83 kJ/mol, or -0.4301 eV/atom (298 K, high-temperature direct synthesis calorimetry).", "Measured on ScZn (Pm-3m): formation enthalpy -83 kJ/mol (298 K, high-temperature direct synthesis calorimetry).", "Measured on ScZn (Pm-3m): volume 18.80 Å³/atom (diffraction)."], "notes_on_the_results": {"notes": ["The crystal lies 45 meV per atom above another structure of this formula, a measured one (COD 1527719) in space group Pm-3m. That structure has a formation energy of −0.407 eV per atom and 18.5 Å³ per atom, and is listed with 2 atoms in its primitive cell. On its own mesh of k-points, that structure's gap is zero in r²SCAN.", "The magnetic order is undecided, since the lowest states are too close to rank with confidence. DFT often gives a metal weak moments that the real one lacks, so this one's may not be real."]}, "run_times": {"relaxation_and_ground_state": ["The learned potential PET-MAD, first guess at the structure, which DFT may not use (16 atoms): 11 s on 4 vCPUs (AMD EPYC).", "r²SCAN single point, 2 runs (16 atoms): 18 s (120 k-points, light settings) and 44 s (36 k-points, spin-polarised) on 4 vCPUs (Intel Xeon).", "r²SCAN single point, 10 runs (16 atoms): from 11 s to 73 s (both of those: 120 k-points, spin-polarised, light settings) on 16 vCPUs, summing to 4.3 min.", "r²SCAN relaxation (16 atoms, 140 k-points, 5 steps): 27 s on 16 vCPUs (Intel Xeon).", "r²SCAN single point with band energies (16 atoms, 336 k-points, bands at 158 k-points, spin-polarised): 56 s on 16 vCPUs (Intel Xeon).", "Together these used 96 vCPU-minutes."]}}